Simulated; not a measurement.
{"property": "capture of carriers at a defect's level", "host": "crystalline InGaZnO₄, with Ga and Zn ordered in rows", "formula": "InGaZnO4", "space_group": "P2/m", "defect": "Ga on a site of Zn next to Li on a site of Zn", "symbol": "Ga_Zn–Li_Zn", "level": "(+1/0)", "series": ["Capture at the levels of Ga_Zn–Li_Zn in crystalline InGaZnO₄, with Ga and Zn ordered in rows", "Capture at the (+1/0) level of Ga_Zn in crystalline InGaZnO₄, with Ga and Zn ordered in rows, alone and with a neighbouring defect", "Capture at the (+1/0) level of Li_Zn in crystalline InGaZnO₄, with Ga and Zn ordered in rows, alone and with a neighbouring defect"], "method": "Every value is calculated by DFT, and not measured, in our plane-wave PAW DFT code. Each is under its method's name: the screened hybrid HSE06; DD-r²SCAN, which is r²SCAN with a share of 1/ε∞ = 0.247 of unscreened exact exchange; the middle-range hybrid HISS; or plain r²SCAN, whose gap is too narrow. The cell has 168 sites, on r²SCAN's lattice, with one mean-value k-point and smooth cutoffs centred on 510 eV (HSE06 and HISS) and 540 eV (DD-r²SCAN and r²SCAN). Each charge's start came from a search of many sites, shapes and spins in r²SCAN and HSE06, on an earlier build. HSE06 relaxed those starts. To find two states that a downhill path joins, one charge's structure is then given the other charge and relaxed. Each method relaxed both states at those spins, and followed each along the line through the minima, with closed shells kept unpolarised. Lower electronic states were searched for at both minima's structures, and not at the other points. The points take a looser SCF tolerance than the default, which moved a test's energy by under 0.2 meV. Where the carrier leaves its orbital on the defect, the difference of the two curves is extended as a straight line. Levels have Kumagai and Oba's correction (Phys. Rev. B 89, 195205), and count from that method's own band edges. The ions beyond the cell are added, as a second vibration that a point charge displaces, to the relaxation energies, Huang–Rhys factors, light, barriers and cross-sections. Cross-sections follow Alkauskas, Yan and Van de Walle (Phys. Rev. B 90, 075202), on each method's anharmonic curves. All take HSE06's electron–phonon coupling with the bands within 26 meV of the edge, uncorrected for the cell's charge, and a point charge's Sommerfeld factor at HSE06's harmonic mean mass. That analysis is by our own code. There is no spin–orbit coupling, dispersion term, vibrational entropy or narrowing of the gap by vibrations.", "lab_check": {"result": "This kind missed most of the marks that were set before it was compared with measurements. Only its levels passed. The figures are HSE06's, mostly for Si, Ge and GaN, and no gate oxide or silicon nitride was checked.", "levels": "Passed in HSE06 and DD-r²SCAN, and missed in the other two. 55 of 57 were found, and missed by 0.13 eV on average (10% of the gap), and by up to 0.67. DD-r²SCAN's missed by 0.13, HISS's by 0.18 and r²SCAN's by 0.28. Differences within a host missed by 0.14 eV, which is 90% of their mean size, though those over 0.2 eV had the right sign in 93% of pairs. The only three in oxides (Ga₂O₃ and ZnO) were all about 0.4 eV too shallow (34 to 71% of their depth). HSE06's gaps of GaN and AlN are 8% too narrow, and the other hybrids' 5 to 16% too wide. Oxides' gaps may be further off.", "relaxation_energies": "Missed. 20 were too large by 0.17 eV on average (53% of the measured mean), as an offset and not a factor, and the other hybrids' were larger still. In GaN about 0.07 eV of that comes from how the measured ones are defined. Changes within a host were good to 28%, and those over 0.1 eV had the right sign in 96% of pairs. Ten phonon energies were 37% too low, largely as they leave out the ions beyond the cell.", "light": "Missed. All 16 energies were too low, by 0.45 eV on average (17%; DD-r²SCAN's missed by 12% and HISS's by 11%) and by up to 1.3 in ZnO, though changes over 0.2 eV within a host all had the right sign. Ten widths in GaN were within 11% on average, but their order was unreliable.", "cross_sections": "Missed badly. 30 of 44 got a value. The 16 that release under three times their relaxation energy were off by a median factor of 10, and by up to 10⁵. The other 14 were off by a median factor of about 6,000, and by up to 10¹⁰ or more, nearly all too low, as were all 7 at attractive centres.", "barriers": "Missed. The cross-sections' own had a value for only 11, which missed by 0.02 eV on average, or as much as their size. Of the 16 classical barriers on the curves, 8 were under 0.1 eV, and the rest were 0.12 to 2.3 eV. So a high barrier or a small cross-section here doesn't show that the real capture is slow."}, "known_error": "A random sample, of 69 levels of 25 defects, was repeated in HSE06 in a cell about twice as large, at one k-point. In gaps over 2 eV the levels moved by 0.3% of the gap on average, the relaxation energies by 1.5% of their mean and the barriers by 5% of theirs. In narrower gaps those were 1.3%, 7% and 27%, the last mostly in a few cases. Cross-sections typically moved under twofold, but at worst by over 10⁵ (in Ge). By the later, fuller set of those repeats, about one in nine distances between the minima, and one in seven Huang–Rhys factors, moved by 10% or more. Searching 26 crossings in all coordinates changed their barriers by about 20% of their mean, and lowered 5 by over 0.1 eV. In a small cell, VASP's HSE06 repeated 172 sums of the two relaxation energies to 0.3% of their mean in the wider gaps, and to 0.5% in the narrower. In one more it ended in another electronic state, and was 55% higher. A barrier that rests on an extended curve is rough. Searching 61 defects again, with three times the random moves, found a lower state at 7 of their 183 stable charges (4%).", "definitions": "Q is the mass-weighted distance along the straight line from the higher charge's minimum (x = 0) to the lower's (x = 1). A charge's relaxation energy is its energy at the other's structure above its own minimum. Its phonon energy is from the cell's curvature along Q about that minimum, and its Huang–Rhys factor counts the phonons in its relaxation. A barrier on the curves is the least classical energy at which the two states meet, with the carrier at its band's edge. Tunnelling or a crossing off the line can make a real activation energy far lower, and a repulsive centre's field adds to it. Marcus's is (released − λ)²/4λ, for the mean relaxation energy λ, where the two are within twofold. A capture is inverted if it releases more than the final charge's relaxation energy. Light's energies are vertical ones, between the level and that band's edge. They're given where they lie in the gap and both charges keep the carrier on the defect, and don't show that it glows. A width is at half height, for a Gaussian. It takes one vibration along the line for all those in the cell, and so is narrower than they would give wherever soft and stiff ones both take part. A cross-section is for direct capture by many phonons alone, into one final structure, and is the coefficient over √(3kT/m), with the density-of-states mass. It leaves out capture through excited or hydrogen-like states, other vibrations, Auger capture and light, so a real one can be far larger. The carrier is taken to be in its band, though many oxides trap holes by themselves. A host's atom between the sites, with an empty site beside it, has sometimes just swung aside by about 1 Å, with its bonds whole. A small v is a vacancy.", "band_gap_eV": {"HSE06": 3.02, "DD-r²SCAN": 4.08, "HISS": 4.04, "r²SCAN": 1.79}, "level_above_valence_band_eV": {"HSE06": 0.27, "DD-r²SCAN": 0.93, "HISS": 0.82}, "distance_between_the_minima_u½Å": {"HSE06": 4.26, "DD-r²SCAN": 4.36, "HISS": 4.36}, "longest_move_of_an_atom_Å": {"HSE06": 0.33, "DD-r²SCAN": 0.34, "HISS": 0.35}, "part_of_each_relaxation_energy_from_ions_beyond_the_cell_eV": 0.26, "states": [{"charge": 1, "net_spin_μB": 1, "structure_in_HSE06": "One Ga lies on a 5-fold site of Zn, with 5 O at 1.87 to 2.15 Å. One Li lies on a 5-fold site of Zn, with 5 O at 1.92 to 2.44 Å. Those two atoms are 3.22 Å apart.", "relaxation_is_a_rough_one_from_an_extended_curve_in": "HSE06, DD-r²SCAN and HISS", "relaxation_energy_eV": {"HSE06": 1.25, "DD-r²SCAN": 1.4, "HISS": 1.57}, "phonon_energy_meV": {"HSE06": 24, "DD-r²SCAN": 25, "HISS": 26}, "Huang_Rhys_factor": {"HSE06": 46.0, "DD-r²SCAN": 49.0, "HISS": 54.0}}, {"charge": 0, "net_spin_μB": 0, "structure_in_HSE06": "One Ga lies on a 5-fold site of Zn, with 5 O at 1.87 to 2.14 Å. One Li lies on a 5-fold site of Zn, with 5 O at 1.94 to 2.47 Å. Those two atoms are 3.24 Å apart.", "relaxation_energy_eV": {"HSE06": 1.44, "DD-r²SCAN": 1.55, "HISS": 1.61}, "phonon_energy_meV": {"HSE06": 30, "DD-r²SCAN": 31, "HISS": 31}, "Huang_Rhys_factor": {"HSE06": 43.0, "DD-r²SCAN": 45.0, "HISS": 47.0}}], "electron_capture": {"reaction": "Ga_Zn–Li_Zn(+1) + e⁻ → Ga_Zn–Li_Zn(0)", "centre": "attractive", "energy_released_eV": {"HSE06": 2.75, "DD-r²SCAN": 3.15, "HISS": 3.22}, "Marcus's_barrier_eV": {"HSE06": 0.37, "DD-r²SCAN": 0.47, "HISS": 0.42}, "emitted_light_eV": {"HSE06": 1.31, "DD-r²SCAN": 1.6, "HISS": 1.61}, "its_width_at_0_K_eV": {"HSE06": 0.46, "DD-r²SCAN": 0.47, "HISS": 0.48}, "doubts_on_the_cross_section": "An attractive centre often captures much faster through its hydrogen-like states.", "direct_multiphonon_cross_section_at_300_K_cm²": {"HSE06": 1.2e-20, "DD-r²SCAN": 1.1e-22, "HISS": 1.7e-22}, "its_range_among_the_hybrids_in_decades": 2.0, "in_HSE06": {"coupling_eV_per_u½Å": 0.01, "coupling_taken_at": "Ga_Zn–Li_Zn(+1)", "Sommerfeld_factor_at_300_K": 6.9, "coefficient_at_300_K_cm³_per_s": 2.7e-13, "cross_section_cm²": {"150 K": 1e-21, "450 K": 9.3e-20}, "its_activation_energy_near_300_K_eV": 0.12}}, "hole_capture": {"reaction": "Ga_Zn–Li_Zn(0) + h⁺ → Ga_Zn–Li_Zn(+1)", "centre": "neutral", "energy_released_eV": {"HSE06": 0.27, "DD-r²SCAN": 0.93, "HISS": 0.82}, "barrier_rests_on_an_extended_curve_in": "HSE06, DD-r²SCAN and HISS", "barrier_on_the_curves_eV": {"DD-r²SCAN": 0.06}, "Marcus's_barrier_eV": {"HSE06": 0.22, "DD-r²SCAN": 0.05, "HISS": 0.09}, "absorbed_light_that_frees_the_carrier_eV": {"HSE06": 1.71, "DD-r²SCAN": 2.49, "HISS": 2.44}, "doubts_on_the_cross_section": "The coupling along the line is very weak, as it is where symmetry forbids it, so other vibrations, or a band just past the edge, may carry the capture.", "direct_multiphonon_cross_section_at_300_K_cm²": {"HSE06": 2.7e-20, "DD-r²SCAN": 3.5e-17, "HISS": 3.1e-18}, "its_range_among_the_hybrids_in_decades": 3.1, "in_HSE06": {"coupling_eV_per_u½Å": 0.002, "coupling_taken_at": "Ga_Zn–Li_Zn(+1)", "Sommerfeld_factor_at_300_K": 1.0, "coefficient_at_300_K_cm³_per_s": 2.2e-13, "cross_section_cm²": {"150 K": 8e-23, "450 K": 2.6e-19}, "its_activation_energy_near_300_K_eV": 0.17}}, "agreement_between_methods": {"the_level_lies": {"in the gap's lower half": "HSE06, DD-r²SCAN and HISS"}, "the_lower_barrier_on_the_curves_is": {"the hole's": "HSE06, DD-r²SCAN and HISS"}, "the_electron's_capture_is": {"inverted": "HSE06, DD-r²SCAN and HISS"}, "the_hole's_capture_is": {"not inverted": "HSE06, DD-r²SCAN and HISS"}, "range_of_λ_among_the_hybrids_as_percent_of_its_mean": 17}, "atoms_in_HSE06": {"orbital_that_takes_the_carrier": "By Löwdin's projections at x = 0.5 and one k-point, which can make like atoms differ, it has 62% on O7 (mostly p) and 11% on O11 (mostly p), and 6% on the half of the atoms that is furthest from the defect.", "bonds_and_near_distances_that_change_most_Å_from_+1_to_0": ["Ga2–O7 2.655 → 2.037", "O10–Ga2 1.835 → 1.976", "Zn3–O11 2.064 → 1.974", "O11–Zn2 2.050 → 1.969", "O7–Zn1 2.037 → 1.962", "O8–Li1 2.034 → 2.098"], "columns": "atom | place at x = 0, in Å from the defect's middle | move to x = 1, in Å | moments at x = 0 and 1, in μB | Bader charges likewise", "nearest_atoms": ["Ga1 | 0.78 0.51 -1.31 | 0.01 -0.01 0.00 | 0.00 0.00 | 2.00 2.00", "Li1 | -0.78 -0.51 1.31 | -0.10 0.04 -0.02 | 0.00 0.00 | 0.90 0.90", "O1 | 0.83 2.37 -1.12 | 0.01 0.00 0.00 | 0.00 0.00 | -1.35 -1.35", "O2 | 2.41 -0.38 -1.13 | 0.01 -0.01 0.01 | 0.00 0.00 | -1.35 -1.35", "O3 | -0.89 -0.39 -1.12 | 0.05 -0.05 -0.06 | 0.01 0.00 | -1.34 -1.35", "O4 | -0.83 -0.42 3.23 | 0.02 -0.01 0.00 | 0.03 0.00 | -1.32 -1.33", "O5 | -0.92 -2.37 0.80 | 0.00 -0.01 0.00 | 0.00 0.00 | -1.37 -1.37", "O6 | 0.73 0.47 -3.26 | 0.03 0.02 0.00 | 0.00 0.00 | -1.33 -1.33", "O7 | -2.56 0.42 1.12 | 0.00 0.03 -0.33 | 0.79 0.00 | -0.83 -1.37", "O8 | 0.88 0.56 0.84 | 0.00 0.00 0.00 | 0.00 0.00 | -1.37 -1.36", "Ga2 | -2.50 0.50 -1.53 | -0.04 -0.02 0.29 | 0.01 0.00 | 1.96 1.99", "Zn1 | -2.50 2.45 1.26 | 0.00 -0.09 -0.03 | 0.01 0.00 | 1.36 1.35", "O9 | -2.47 2.42 3.23 | 0.00 0.01 -0.01 | 0.02 0.00 | -1.30 -1.31", "O10 | -2.54 0.49 -3.36 | 0.00 -0.01 0.15 | 0.00 0.00 | -1.34 -1.33", "O11 | -4.01 -0.38 -0.91 | -0.14 -0.07 -0.13 | 0.06 0.00 | -1.31 -1.34", "Zn2 | -4.20 -2.37 -1.39 | -0.01 -0.02 -0.01 | 0.00 0.00 | 1.36 1.35", "Zn3 | -5.83 0.47 -1.38 | -0.03 0.01 -0.01 | 0.00 0.00 | 1.36 1.36"]}, "curves_in_HSE06": {"columns": "x | Q in u½Å | the cell's energy in eV above its own minimum, of Ga_Zn–Li_Zn(+1) | of Ga_Zn–Li_Zn(0). Brackets mark a point that the curve leaves out, as one charge's electrons are changing their state there or before it, and a dash one that wasn't obtained.", "points": ["-1.35 | -5.76 | 2.611 | 5.734", "-1.01 | -4.31 | 1.411 | 4.193", "-0.68 | -2.89 | 0.614 | 2.972", "-0.36 | -1.52 | 0.162 | 2.014", "0.00 | 0.00 | 0.000 | 1.182", "0.25 | 1.07 | 0.071 | 0.720", "0.50 | 2.13 | 0.260 | 0.356", "0.75 | 3.20 | (0.463) | 0.102", "1.00 | 4.26 | (0.410) | 0.000", "1.30 | 5.56 | (0.630) | 0.230", "1.47 | 6.28 | (1.044) | 0.653", "1.65 | 7.02 | (1.851) | 1.470", "1.80 | 7.66 | (3.055) | 2.684"]}, "host_crystal": {"primitive_cell_Å": ["6.6346 0.0248 0.0275", "-1.6479 2.8543 0.0000", "1.6985 0.9806 8.6074"], "supercell_matrix": [[-2, -3, 1], [0, 3, -1], [-1, -3, -1]], "nearest_image_Å": 13.2, "means_over_directions_in_r²SCAN": {"optical_permittivity": 4.05, "static_permittivity": 11.9, "mean_longitudinal_optical_phonon_meV": 70}, "masses_of_one_band_and_valley_in_HSE06": {"electron": {"density_of_states": 0.25, "harmonic_mean": 0.25}, "hole": {"density_of_states": 2.1, "harmonic_mean": 1.7}}}, "notes_on_the_results": {"notes_with_values_in_HSE06_unless_they_name_another_method": ["In r²SCAN a carrier spread over the cell on relaxing, so there are no values."]}, "run_times": ["HSE06 relaxation and search for lower electronic states in our DFT code, 3 runs (168 atoms): 23 to 39 s each on one H100.", "HSE06 in our DFT code: both charges' relaxations, the points of both curves, and the searches for lower electronic states (168 atoms): 295 s on one H100.", "HSE06 relaxation of the perfect supercell, and band edges in the primitive cell, in our DFT code (168 atoms): 20 s on one H200.", "HSE06 electron–phonon couplings with the band edges in our DFT code (168 atoms): 129 s on one H100.", "DD-r²SCAN in our DFT code: both charges' relaxations, the points of both curves, and the searches for lower electronic states (168 atoms): 382 s on one H100.", "DD-r²SCAN relaxation of the perfect supercell, and band edges in the primitive cell, in our DFT code (168 atoms): 27 s on one H200.", "HISS in our DFT code: both charges' relaxations, the points of both curves, and the searches for lower electronic states (168 atoms): 395 s on one H100.", "HISS relaxation of the perfect supercell, and band edges in the primitive cell, in our DFT code (168 atoms): 41 s on one H200.", "r²SCAN in our DFT code: both charges' relaxations, the points of both curves, and the searches for lower electronic states (168 atoms): 1,042 s on 32 vCPUs (Intel Xeon 6975P-C).", "r²SCAN relaxation of the perfect supercell, and band edges in the primitive cell, in our DFT code (168 atoms): 18 s on 32 vCPUs (AMD EPYC)."]}